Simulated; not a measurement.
{"formula": "CsTmCdTe3", "space_group": "Cmcm", "property": "an insulator's quasiparticle gap, as photoemission measures it", "method": {"name": "G₀W₀, starting from the crystal as relaxed in r²SCAN+rVV10", "program": "dft", "settings": {"start": "HSE06"}, "as_run": ["G₀W₀ from HSE06, by the DFT code, on the structure that r²SCAN+rVV10 relaxed in the DFT code, with the screening's full dependence on frequency and without spin–orbit coupling or phonons."], "by_quantity": ["band gap, least direct gap: G₀W₀ from HSE06"], "in_general": "One step of many-body perturbation theory corrects a starting functional's band edges for screened exchange and correlation. Excitons, phonons and spin–orbit coupling, which usually lower absorption edges, are left out. Started from r²SCAN it averaged 0.1 eV above 24 simple solids' measured gaps, and started from HSE06 0.3, scattering by 0.2. From r²SCAN, shallow filled d levels left gaps too narrow, by 1.4 eV in CuCl and 0.5 in ZnO, probably partly because our basis is incomplete. The DFT code calculates the quasiparticle levels. Our own scripts extrapolate them in plane waves and k-points, interpolate the corrections onto the crystal's denser bands, and for heavy atoms may estimate spin–orbit coupling from its effect in r²SCAN.", "caveats": ["Our PAW files hold the 4f electrons of Tm in the core, as those of a trivalent ion, so its 4f moments and levels are left out unless a method treats that shell by name."]}, "notes": ["G₀W₀ from HSE06, by the DFT code, on the structure that r²SCAN+rVV10 relaxed in the DFT code, with the screening's full dependence on frequency and without spin–orbit coupling or phonons.", "The 4f electrons of Tm are held in the core, so this is the gap between the other bands, and any 4f level inside it is missed. There is no harder PAW file with that core, so every run has the usual one for Tm. Spin–orbit coupling on Te can narrow the gap by tenths of an eV or more where its p or d states form a band edge, above all a degenerate one, and any change that the coupling has been found to make in this crystal's gap by another method is a guide to how much."], "structure": {"cell": {"a": 4.453, "b": 16.736, "c": 11.683}, "sites": [["Cs", "4c", 0, 0.2509, 0.25], ["Tm", "4a", 0, 0, 0], ["Cd", "4c", 0, 0.5418, 0.25], ["Te", "4c", 0, 0.9363, 0.25], ["Te", "8f", 0, 0.3766, 0.5427]], "relaxed_in": "r²SCAN+rVV10", "starting_structure": "a measured one from the Crystallography Open Database"}, "values": {"band_gap_by_G₀W₀_from_HSE06_in_eV": 2.97, "least_direct_gap_by_G₀W₀_from_HSE06_in_eV": 3.01, "excess_of_the_least_direct_gap_over_the_band_gap_by_G₀W₀_from_HSE06_in_eV": 0.05}, "notes_on_the_results": {"notes": ["Band gap by G₀W₀: 2.97 eV, indirect, from Γ to the zone-boundary point k = (0, 1, 0). The least direct gap is 3.01 eV, at Γ. Other k-points, in another valley or along a flat band, lie so near an edge in energy that whether the gap is direct is too close to tell. Taken at face value, the conduction band is 0.05 eV higher at Γ than at the zone-boundary point k = (0, 1, 0). Here k is in the reciprocal axes of the conventional cell.", "In HSE06, G₀W₀'s two edge states lie 2.21 eV apart. With bare exact exchange in place of HSE06's exchange and correlation they would lie 7.5 eV apart, so screening takes back 4.5 eV. The quasiparticles' weights Z are 0.80 at the top and 0.81 at the bottom.", "Convergence: 12 k-points, with the screening and the empty bands cut off at 100 eV, give an unconverged 2.72 eV. Extrapolating the mesh, from 6 and 12 points, changes that by +0.04 eV. Extrapolating the basis, by runs with harder PAW files and cutoffs of up to 260 eV on a coarser mesh, from r²SCAN, and by a remainder that is fitted to higher cutoffs in small cells, changes it by +0.21 eV. The numerical error is about ±0.06 eV, mostly from the basis."], "on_the_method": {"caveats": ["The numerical error is about ±0.06 eV, mostly from the basis."], "uncertainty_of_the_calculation": {"band gap": "0.06 eV"}}}, "run_times": {"this_calculation": ["G₀W₀@HSE06 quasiparticle energies with their ground state (12 atoms, 6 k-points, 1,077 bands, 100 eV screening cutoff): 2.3 min on 4 vCPUs (AMD EPYC).", "G₀W₀@HSE06 quasiparticle energies with their ground state (12 atoms, 12 k-points, 1,077 bands, 100 eV screening cutoff): 62 s on 16 vCPUs (AMD EPYC).", "G₀W₀@r²SCAN quasiparticle energies with their ground state, 2 runs (12 atoms, 4 k-points): 40 s (1,077 bands, 100 eV screening cutoff) and 1.8 min (1,152 bands, 105 eV screening cutoff) on 4 vCPUs (AMD EPYC).", "G₀W₀@r²SCAN quasiparticle energies with their ground state (12 atoms, 4 k-points, 2,183 bands, 165 eV screening cutoff): 86 s on 16 vCPUs (Intel Xeon).", "G₀W₀@r²SCAN quasiparticle energies with their ground state (12 atoms, 4 k-points, 4,233 bands, 260 eV screening cutoff): 4.1 min on 60 vCPUs (AMD EPYC).", "r²SCAN+rVV10 single point with band energies (12 atoms, 24 k-points, bands at 4 k-points): 11 s on 4 vCPUs (AMD EPYC).", "Together these used 5.1 vCPU-hours."]}}